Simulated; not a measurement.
{"material": "Pt₂Sn₃ on O-terminated diamond(111)", "family": "contacts to diamond", "design": {"semiconductor": "diamond", "face": "(111)", "contact": "Pt2Sn3", "termination": "O"}, "name": "Pt₂Sn₃ on O-terminated diamond(111)", "semiconductor": "diamond", "semiconductor_face": "(111)", "contact": "Pt2Sn3", "contact_structure": "relaxed from COD 1522860", "contact_space_group": "P6_3/mmc", "spin": "none, so any magnetic order is left out", "terminating_element": "O", "segregated_element": null, "method": "Periodic cells of alternating semiconductor and contact, each with two interfaces and its own orientation of the contact, which takes the strain. The learned potential PET-MAD chose each cell's endings and arrangement. Our DFT code then relaxed all but the semiconductor's middle in r²SCAN (PAW, 480 eV). A barrier joins r²SCAN's Fermi level to the bulk's HSE06 band edges through the electrostatic potential in that middle, with spin–orbit coupling in the valence edge. It and the interface energy are means of the cell's two interfaces. The interface energy is against the bulk semiconductor and the strained contact, whose strain energy is the learned potential's, at the chemical potentials given, which are in the middle of any range that is left free, and against the pure element for any added atoms. That with no reservoir has each cell at the potentials that favour it least, of those that the two crystals allow. A relaxation has settled once its forces are under 0.12 eV/Å and the next step promises under 0.03 eV, or once they are under 0.35 eV/Å and two steps have gained under 0.03 eV.", "check_against_measurements": {"summary": "This method failed its comparison with measurements on such contacts. Against published hole barriers of 38 contacts on bare or terminated diamond, it was 0.62 eV off (root mean square), and 0.31 eV too high on average. The difference between two contacts or terminations was 0.66 eV off, which ties with the 0.67 eV of predicting none. Compounds and interface energies are unchecked. That comparison came before terminated faces were made to keep their order, and a rerun of most of those cases was no better. The calculated gap is 5.30 eV, against a measured 5.47 (as quoted by Baumann and Nemanich, Journal of Applied Physics 83, 2072, 1998). So these values are this method's, and aren't known to be a real contact's.", "properties": {}}, "notes": ["with one cell, the barrier is that of the arrangement found, and another search could give a different one", "the interface energy includes the added atoms' binding, against their own gas or crystal, so it can be negative", "every interface is clean and at 0 K; the search lets the outer 3 to 4 Å of each crystal mix, which for a reactive metal can take up most or all of the contact, as that may be only 11 Å thick", "the search is short and can miss the lowest arrangement, and the barriers have no image lowering or band bending", "the k-mesh is shifted to leave out the zone's centre, so states at a band's very edge aren't sampled; a negative barrier means that the Fermi level lies in the band, and its size is rough", "VASP supplied the band edges' small steps from the k-mesh to the true extrema, and the spin–orbit shift", "each face has one terminating atom for each of its outer atoms, and the search favoured arrangements that keep that layer on it under the contact"], "electron_barrier_eV": 4.14, "hole_barrier_eV": 1.16, "hse06_band_gap_eV": 5.3, "interface_energy_J_per_m2": -1.82, "interface_energy_with_no_reservoir_J_per_m2": -1.47, "values_are": "means over the cells", "cells_without_a_result": 0, "barrier_standard_error_eV": 0.52, "barrier_standard_error_is": "from the 0.52 eV by which such a contact's cells usually scatter", "chemical_potentials_against_the_elements_eV": {"C": 0.0, "Pt": -0.73, "Sn": -0.49}, "cells": [{"contact_face": "(0001)", "contact_strains_percent": [-0.2, -0.2], "area_angstrom2": 32.9, "formula": "C120O12Pt8Sn15", "electron_barrier_eV": 4.14, "hole_barrier_eV": 1.16, "interface_energy_J_per_m2": -1.82, "k_mesh": [6, 4, 1], "largest_force_eV_per_angstrom": 0.22, "relaxation_settled": true, "thickest_mixed_layer_angstrom": 0.0, "contact_atoms": 23, "contact_atoms_over_3.6_angstrom_from_the_semiconductors": 18, "structure_from_the_learned_potential": {"lattice_angstrom": [[0.0, 4.361, 0.0], [-7.553, 0.0, 0.0], [2.207, -0.901, 39.348]], "species": ["Pt", "Pt", "Sn", "Sn", "Sn", "Sn", "O", "O", "O", "O", "O", "O", "C", "C", "C", "C", "C", "C", "C", "C", "C", "C", "C", "C", "C", "C", "C", "C", "C", "C", "C", "C", "C", "C", "C", "C", "C", "C", "C", "C", "C", "C", "C", "C", "C", "C", "C", "C", "C", "C", "C", "C", "C", "C", "C", "C", "C", "C", "C", "C", "C", "C", "C", "C", "C", "C", "C", "C", "C", "C", "C", "C", "C", "C", "C", "C", "C", "C", "C", "C", "C", "C", "C", "C", "C", "C", "C", "C", "C", "C", "C", "C", "C", "C", "C", "C", "C", "C", "C", "C", "C", "C", "C", "C", "C", "C", "C", "C", "C", "C", "C", "C", "C", "C", "C", "C", "C", "C", "C", "C", "C", "C", "C", "C", "C", "C", "C", "C", "C", "C", "C", "C", "O", "O", "O", "O", "O", "O", "Sn", "Sn", "Sn", "Pt", "Pt", "Sn", "Sn", "Pt", "Pt", "Sn", "Sn", "Sn", "Sn", "Pt", "Pt", "Sn", "Sn"], "cartesian_positions_angstrom": [[-5.014, 1.439, -14.975], [-1.24, 3.62, -14.986], [-3.755, 3.619, -13.953], [-7.534, 1.439, -13.96], [-3.768, 3.63, -11.013], [-7.55, 1.449, -11.017], [0.004, 3.026, -9.862], [-3.778, 0.848, -9.856], [-2.399, 2.844, -9.854], [-1.358, 0.654, -9.861], [-5.131, 2.836, -9.856], [-6.19, 0.657, -9.86], [0.004, 2.921, -8.495], [-1.269, 0.718, -8.493], [-2.509, 2.899, -8.488], [-3.781, 0.74, -8.489], [-5.044, 2.904, -8.488], [-6.282, 0.726, -8.493], [-3.775, 3.637, -7.976], [-7.555, 1.455, -7.983], [-1.258, 3.631, -7.951], [-6.294, 3.638, -7.947], [-2.518, 1.448, -7.948], [-5.036, 1.457, -7.943], [0.001, 1.452, -6.438], [-3.774, 3.632, -6.431], [-1.257, 3.631, -6.425], [-6.293, 3.632, -6.422], [-2.516, 1.452, -6.423], [-5.032, 1.454, -6.418], [-2.515, -0.003, -5.906], [-1.256, 2.177, -5.908], [-7.552, 4.361, -5.91], [-6.295, 2.177, -5.906], [-5.033, 4.358, -5.907], [-3.772, 2.181, -5.905], [-7.552, 0.002, -4.371], [-2.52, 0.002, -4.367], [-1.255, 2.182, -4.368], [-6.297, 2.18, -4.368], [-3.778, 2.186, -4.367], [-5.034, 0.0, -4.368], [-3.778, 0.73, -3.854], [-5.038, 2.909, -3.854], [-1.257, 0.728, -3.855], [-2.517, 2.908, -3.855], [-6.294, 0.726, -3.854], [-7.552, 2.91, -3.852], [-3.777, 0.727, -2.313], [-5.036, 2.907, -2.313], [-1.259, 0.727, -2.313], [-2.518, 2.907, -2.313], [-6.294, 0.727, -2.313], [-7.553, 2.907, -2.313], [-2.518, 1.454, -1.799], [-3.777, 3.634, -1.799], [0.0, 1.454, -1.799], [-1.259, 3.634, -1.799], [-5.036, 1.454, -1.799], [-6.294, 3.634, -1.799], [-2.518, 1.454, -0.257], [-3.777, 3.634, -0.257], [0.0, 1.454, -0.257], [-1.259, 3.634, -0.257], [-5.036, 1.454, -0.257], [-6.294, 3.634, -0.257], [-1.259, 2.18, 0.257], [-2.518, 4.361, 0.257], [-6.294, 2.18, 0.257], [0.0, 4.361, 0.257], [-3.777, 2.18, 0.257], [-5.036, 4.361, 0.257], [-1.259, 2.18, 1.799], [-2.518, 4.361, 1.799], [-6.294, 2.18, 1.799], [0.0, 4.361, 1.799], [-3.777, 2.18, 1.799], [-5.036, 4.361, 1.799], [0.0, 2.907, 2.313], [-1.259, 0.727, 2.313], [-5.036, 2.907, 2.313], [-6.294, 0.727, 2.313], [-2.518, 2.907, 2.313], [-3.777, 0.727, 2.313], [-0.004, 2.906, 3.854], [-1.261, 0.721, 3.854], [-5.041, 2.906, 3.855], [-6.294, 0.721, 3.852], [-2.52, 2.902, 3.854], [-3.781, 0.722, 3.855], [-3.779, 3.627, 4.364], [-6.299, 3.63, 4.371], [-1.263, 3.629, 4.368], [-2.52, 1.449, 4.365], [-7.552, 1.451, 4.364], [-5.039, 1.453, 4.369], [-1.267, 3.63, 5.905], [-6.304, 3.631, 5.911], [-2.523, 1.454, 5.903], [-3.785, 3.629, 5.902], [-5.042, 1.451, 5.908], [-7.558, 1.453, 5.905], [-2.527, -0.001, 6.414], [-1.264, 2.178, 6.418], [-5.041, -0.005, 6.421], [-7.564, 4.359, 6.418], [-3.783, 2.176, 6.418], [-6.299, 2.179, 6.424], [-2.526, 0.004, 7.954], [-0.004, 4.364, 7.956], [-1.263, 2.183, 7.956], [-5.039, 4.362, 7.96], [-3.78, 2.186, 7.958], [-6.296, 2.182, 7.966], [-1.267, 0.731, 8.473], [-2.524, 2.91, 8.474], [-3.78, 0.732, 8.48], [-6.296, 0.726, 8.475], [-0.004, 2.909, 8.479], [-5.034, 2.911, 8.479], [-1.266, 0.732, 10.001], [-6.298, 0.724, 10.003], [-2.524, 2.917, 10.008], [-3.772, 0.736, 10.023], [-0.008, 2.909, 10.025], [-5.037, 2.907, 10.024], [-1.277, 3.653, 10.518], [-7.557, 1.442, 10.524], [-6.297, 3.625, 10.535], [-5.037, 1.454, 10.544], [-2.514, 1.472, 10.547], [-3.775, 3.643, 10.543], [-7.538, 1.294, 11.886], [-5.044, 1.344, 11.902], [-1.328, 3.711, 11.906], [-2.494, 1.607, 11.922], [-6.288, 3.622, 11.945], [-3.749, 3.67, 11.957], [-0.162, 2.728, 13.154], [-4.93, 2.716, 13.326], [-2.6, 0.355, 13.447], [-4.75, 0.555, 15.022], [-1.601, 2.759, 15.181], [-0.262, 0.569, 16.403], [-3.997, 2.734, 16.534], [-1.55, 2.732, 17.923], [-5.339, 0.553, 17.778], [-6.575, 2.736, 18.783], [-2.814, 0.553, 18.82], [-1.542, 2.735, 20.68], [-5.332, 0.556, 20.64], [-6.572, 2.736, 21.573], [-2.818, 0.554, 21.586], [-0.288, 0.545, 23.072], [-4.063, 2.726, 23.083]]}, "structure_relaxed_in_r2scan": {"lattice_angstrom": [[0.0, 4.361, 0.0], [-7.553, 0.0, 0.0], [2.271, -0.907, 39.387]], "species": ["Pt", "Pt", "Sn", "Sn", "Sn", "Sn", "O", "O", "O", "O", "O", "O", "C", "C", "C", "C", "C", "C", "C", "C", "C", "C", "C", "C", "C", "C", "C", "C", "C", "C", "C", "C", "C", "C", "C", "C", "C", "C", "C", "C", "C", "C", "C", "C", "C", "C", "C", "C", "C", "C", "C", "C", "C", "C", "C", "C", "C", "C", "C", "C", "C", "C", "C", "C", "C", "C", "C", "C", "C", "C", "C", "C", "C", "C", "C", "C", "C", "C", "C", "C", "C", "C", "C", "C", "C", "C", "C", "C", "C", "C", "C", "C", "C", "C", "C", "C", "C", "C", "C", "C", "C", "C", "C", "C", "C", "C", "C", "C", "C", "C", "C", "C", "C", "C", "C", "C", "C", "C", "C", "C", "C", "C", "C", "C", "C", "C", "C", "C", "C", "C", "C", "C", "O", "O", "O", "O", "O", "O", "Sn", "Sn", "Sn", "Pt", "Pt", "Sn", "Sn", "Pt", "Pt", "Sn", "Sn", "Sn", "Sn", "Pt", "Pt", "Sn", "Sn"], "cartesian_positions_angstrom": [[-5.061, 1.447, -15.003], [-1.289, 3.63, -15.012], [-3.804, 3.628, -13.988], [-7.585, 1.45, -13.996], [-3.777, 3.64, -11.05], [-7.557, 1.457, -11.049], [0.002, 3.027, -9.87], [-3.783, 0.851, -9.872], [-2.416, 2.855, -9.868], [-1.369, 0.674, -9.869], [-5.14, 2.853, -9.871], [-6.197, 0.668, -9.87], [0.002, 2.922, -8.508], [-1.27, 0.727, -8.507], [-2.509, 2.908, -8.507], [-3.776, 0.747, -8.51], [-5.043, 2.907, -8.509], [-6.283, 0.725, -8.508], [-3.777, 3.639, -7.981], [-7.552, 1.453, -7.98], [-1.258, 3.634, -7.954], [-6.293, 3.634, -7.954], [-2.519, 1.457, -7.951], [-5.035, 1.456, -7.952], [0.0, 1.453, -6.436], [-3.775, 3.635, -6.437], [-1.26, 3.634, -6.427], [-6.293, 3.635, -6.428], [-2.517, 1.457, -6.424], [-5.036, 1.456, -6.426], [-2.518, 0.002, -5.908], [-1.255, 2.18, -5.907], [-7.553, 4.36, -5.911], [-6.296, 2.18, -5.909], [-5.033, 4.36, -5.91], [-3.778, 2.183, -5.906], [-7.554, 0.003, -4.37], [-2.519, -0.0, -4.368], [-1.261, 2.181, -4.367], [-6.294, 2.181, -4.368], [-3.777, 2.182, -4.366], [-5.035, -0.001, -4.369], [-3.777, 0.727, -3.854], [-5.036, 2.907, -3.853], [-1.26, 0.728, -3.854], [-2.519, 2.908, -3.853], [-6.294, 0.727, -3.854], [-7.554, 2.908, -3.857], [-3.777, 0.727, -2.313], [-5.036, 2.907, -2.313], [-1.259, 0.727, -2.313], [-2.518, 2.907, -2.313], [-6.294, 0.727, -2.313], [-7.553, 2.907, -2.313], [-2.518, 1.454, -1.799], [-3.777, 3.634, -1.799], [0.0, 1.454, -1.799], [-1.259, 3.634, -1.799], [-5.036, 1.454, -1.799], [-6.294, 3.634, -1.799], [-2.518, 1.454, -0.257], [-3.777, 3.634, -0.257], [0.0, 1.454, -0.257], [-1.259, 3.634, -0.257], [-5.036, 1.454, -0.257], [-6.294, 3.634, -0.257], [-1.259, 2.18, 0.257], [-2.518, 4.361, 0.257], [-6.294, 2.18, 0.257], [0.0, 4.361, 0.257], [-3.777, 2.18, 0.257], [-5.036, 4.361, 0.257], [-1.259, 2.18, 1.799], [-2.518, 4.361, 1.799], [-6.294, 2.18, 1.799], [0.0, 4.361, 1.799], [-3.777, 2.18, 1.799], [-5.036, 4.361, 1.799], [0.0, 2.907, 2.313], [-1.259, 0.727, 2.313], [-5.036, 2.907, 2.313], [-6.294, 0.727, 2.313], [-2.518, 2.907, 2.313], [-3.777, 0.727, 2.313], [-0.0, 2.904, 3.853], [-1.259, 0.728, 3.854], [-5.036, 2.907, 3.853], [-6.294, 0.729, 3.857], [-2.517, 2.906, 3.855], [-3.778, 0.728, 3.852], [-3.777, 3.636, 4.366], [-6.295, 3.634, 4.368], [-1.257, 3.635, 4.368], [-2.519, 1.452, 4.365], [-7.554, 1.453, 4.37], [-5.034, 1.455, 4.367], [-1.26, 3.635, 5.91], [-6.293, 3.637, 5.912], [-2.52, 1.451, 5.905], [-3.776, 3.634, 5.907], [-5.036, 1.453, 5.907], [-7.552, 1.455, 5.91], [-2.519, -0.0, 6.42], [-1.261, 2.18, 6.419], [-5.032, 0.0, 6.423], [-7.554, 4.362, 6.422], [-3.777, 2.179, 6.423], [-6.292, 2.181, 6.425], [-2.517, -0.002, 7.955], [0.0, 4.36, 7.961], [-1.258, 2.183, 7.961], [-5.036, 4.359, 7.963], [-3.779, 2.182, 7.966], [-6.293, 2.182, 7.968], [-1.262, 0.729, 8.473], [-2.521, 2.908, 8.479], [-3.772, 0.724, 8.479], [-6.294, 0.723, 8.477], [0.001, 2.908, 8.486], [-5.034, 2.911, 8.49], [-1.263, 0.728, 10.001], [-6.297, 0.721, 10.009], [-2.522, 2.914, 10.01], [-3.77, 0.728, 10.016], [-0.001, 2.909, 10.031], [-5.028, 2.908, 10.032], [-1.271, 3.649, 10.53], [-7.555, 1.441, 10.544], [-6.291, 3.624, 10.551], [-5.036, 1.45, 10.549], [-2.517, 1.468, 10.556], [-3.771, 3.644, 10.561], [-7.54, 1.301, 11.902], [-5.04, 1.353, 11.896], [-1.323, 3.697, 11.912], [-2.502, 1.598, 11.918], [-6.279, 3.617, 11.96], [-3.746, 3.692, 11.958], [-0.143, 2.752, 13.169], [-4.868, 2.712, 13.34], [-2.562, 0.383, 13.497], [-4.737, 0.542, 15.025], [-1.653, 2.647, 15.144], [-0.298, 0.529, 16.442], [-4.017, 2.722, 16.572], [-1.572, 2.745, 17.909], [-5.373, 0.545, 17.782], [-6.599, 2.723, 18.764], [-2.833, 0.559, 18.804], [-1.531, 2.739, 20.682], [-5.324, 0.546, 20.635], [-6.558, 2.727, 21.57], [-2.804, 0.557, 21.586], [-0.3, 0.545, 23.054], [-4.079, 2.727, 23.047]]}}], "notes_on_the_results": {"notes": ["the search could add or remove atoms at the chemical potentials given, as if from a reservoir, and the interface energy includes what that gained; had the two crystals been their only source, with pure elements left over, the same cells would give −1.47 J/m², or less if those elements reacted in turn"]}, "run_times": ["structure search with the learned potential PET-MAD (155 atoms): 1,339 s on 16 vCPUs (AMD EPYC).", "r²SCAN relaxation in our DFT code (155 atoms): 174 s on 16 vCPUs (AMD EPYC).", "r²SCAN single point in our DFT code (155 atoms): 406 s on 16 vCPUs (Intel Xeon)."]}